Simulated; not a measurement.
{"formula": "Ni2TiGe", "space_group": "Fm-3m", "property": "optical response and colour of a metal", "method": {"name": "r²SCAN", "program": "dft", "known_error": "In our tests on 21 metals, its reflectance near 633 nm missed the measured one by 4 percentage points in the median, but by 19 to 28 in copper, TiN and AuAl₂, and in an earlier test by 38 in VN."}, "notes": ["The spectrum is that of independent particles, without local fields or spin–orbit coupling. The free electrons' damping isn't calculated, but taken as 0.1 eV. The transitions between bands are smeared by 0.1 eV, and their lifetimes, which would smooth peaks and dips, are left out.", "A reflectance is a flat surface's at normal incidence, and the colour is that of its mirror reflection in daylight. They and ε are means over polarisations. The film is free-standing and has that mean ε, and the sunlight is AM1.5G. The sphere is far smaller than the wavelength, and a value for a range is a mean over photon energy. The dip is the lowest clear local minimum from 390 to 750 nm, and its place is only rough.", "The lowest plasmon is taken as the first energy at which ε₁ rises through zero with an ε₂ under 2, or under 5 if that zero is sharp. The strongest peak of energy loss can lie far higher. Over 8 eV ε₁ often grazes zero, so the plasmon can be many eV wide, and another zero could have counted. Its energy hasn't been tested against measurement."], "structure": {"cell": {"a": 5.828}, "sites": [["Ni", "8c", 0.25, 0.25, 0.25], ["Ti", "4a", 0, 0, 0], ["Ge", "4b", 0.5, 0.5, 0.5]], "relaxed_in": "r²SCAN", "starting_structure": "a calculated one from the Alexandria database"}, "values": {"unscreened_plasma_energy_of_free_electrons_eV": 3.76, "lowest_plasmon_eV": 16.73, "interband_onset_eV": null, "reflectance_percent": {"450 nm": 52, "550 nm": 46, "633 nm": 46, "650 nm": 44}, "permittivity_at_633_nm": {"ε1": 18, "ε2": 15}, "dip_in_reflectance": {"wavelength_nm": 740, "reflectance_percent": 36}, "interband_ε2": {"0.5 eV": 21, "0.75 eV": 21, "1 eV": 28, "1.25 eV": 19, "1.5 eV": 12, "2 eV": 17, "3 eV": 21, "5 eV": 8.1}, "colour_CIELAB": {"L*": 74, "a*": 3, "b*": -4, "C*": 5}, "sunlight_absorbed_by_an_opaque_piece_percent": 51, "daylight_through_a_10_nm_film_percent": 24, "absorption_of_a_small_sphere_in_water_um2_per_um3": {"400 to 700 nm": 7.8, "700 to 1350 nm": 6.2}, "mean_interband_ε2_from_800_to_2500_nm": 21}, "ground_state": {"method": "r²SCAN", "program": "dft", "energy_above_hull_meV_per_atom": 91, "magnetic_order": "none"}, "notes_on_the_results": {"notes": ["The mean ε₁ first rises through zero at 0.68 eV, but with an ε₂ of 24 that is too damped to count as a plasmon. The lowest zero that is sharp, or has little loss, is the plasmon at 16.73 eV.", "Up to 8 eV, the mean ε₂ of the transitions between bands has local peaks of 28 at 1.0 eV, 26 at 3.4 eV and 11 at 6.3 eV. It is already over 1 at 0.3 eV, the lowest energy that is looked at, so no onset is given. A clear window, in which it stays under 1 just above the plasmon, is looked for only where the plasmon lies under 5 eV.", "Between 0.5 and 5 eV, a small sphere of it in water absorbs with its most prominent peak at 1.48 eV, where its cross-section for each volume is 8.9 μm² per μm³ and ε is 4.5 + 13i. By 5 eV that cross-section has risen further, to 65. The sphere's plasmon needs ε₁ near −3.5 and a small ε₂."]}, "run_times": {"this_property": ["r²SCAN single point with independent-particle optics (4 atoms, 11×11×11 k-mesh, 64 bands, k·p interpolation between the k-points): 38 s on 4 vCPUs (Intel Xeon)."]}}